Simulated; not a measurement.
{"formula": "Cu2SnS3", "space_group": "Cmc2_1", "property": "Seebeck coefficient against doping and temperature", "of": {"carriers": "holes"}, "method": {"name": "Boltzmann equation at a constant relaxation time, on HSE06's bands with spin–orbit coupling, as our own script fitted them to its levels and r²SCAN's", "program": "The DFT code and BoltzTraP2 26.3.1", "known_error": "In our tests on five undoped semimetals at 300 K, it had the wrong sign in two, and missed the measured coefficients by 8 to 79 μV/K, while it gave another, Fe₂VAl, a false gap of about 1 eV. In later tests with the DFT code on ScAs and WSi₂, whose bands overlap by over 1 eV, it had the right signs, and missed their small coefficients by up to 7 μV/K. In our tests on 16 doped crystals with gaps under 1 eV in r²SCAN, it missed 66 measured coefficients by 20 μV/K in the median, and nine in ten by under 70."}, "notes": ["BoltzTraP2 interpolated the bands from 115 k-points that symmetry leaves distinct, and misses further points near the edges by about 1 meV.", "Each mass is that of one parabolic band with as many holes and the same conductivity or Seebeck coefficient. Those are of the holes alone, and count the undoped crystal's own among them.", "The values without an axis are for grains of all orientations side by side.", "While one sign of carrier conducts, the coefficient depends on how the relaxation time changes with energy, and not on its length. The second set of values has scattering in proportion to the density of states, which in doped crystals missed measurements by more, nearly always falling short, and sometimes had the wrong sign.", "Doping only moves the Fermi level in the static crystal's bands, which is crude at 10²¹ per cm³. Phonon drag and polarons are left out, and whether the crystal can be so doped or so heated isn't calculated.", "The remaining notes are on the crystal's structure and ground state.", "r²SCAN puts Cu's and Ag's filled d levels too high, so such a compound's gap is typically 0.6 to 1.1 eV too narrow, and can close."], "caution": "Some of these results are doubtful; see the notes after them.", "values": {"net_doping_per_cm3": [1e+18, 1e+19, 1e+20, 1e+21], "seebeck_coefficient_microvolt_per_K": {"300 K": [498, 306, 152, 66], "600 K": [636, 444, 260, 120], "900 K": [78, 502, 327, 159]}, "seebeck_coefficient_with_scattering_by_density_of_states_microvolt_per_K": {"300 K": [410, 219, 72, 18], "600 K": [418, 335, 158, 53], "900 K": [-425, 77, 220, 88]}, "seebeck_coefficient_by_axis_microvolt_per_K": {"a": {"300 K": [527, 332, 163, 59], "600 K": [637, 450, 261, 110], "900 K": [-109, 482, 322, 150]}, "b": {"300 K": [472, 279, 128, 60], "600 K": [608, 415, 234, 110], "900 K": [152, 482, 304, 144]}, "c": {"300 K": [545, 352, 185, 74], "600 K": [672, 480, 290, 132], "900 K": [108, 529, 351, 172]}}, "conductivity_over_relaxation_time_1e18_per_ohm_m_s": {"300 K": [0.034, 0.33, 2.8, 22], "600 K": [0.027, 0.26, 2.5, 22], "900 K": [0.057, 0.24, 2.3, 20]}, "conductivity_over_relaxation_time_by_axis_1e18_per_ohm_m_s": {"a": {"300 K": [0.013, 0.13, 1.3, 10], "600 K": [0.012, 0.12, 1.2, 9.7], "900 K": [0.037, 0.11, 1.0, 8.9]}, "b": {"300 K": [0.062, 0.59, 4.3, 26], "600 K": [0.039, 0.38, 3.4, 24], "900 K": [0.064, 0.3, 2.8, 23]}, "c": {"300 K": [0.027, 0.27, 2.8, 31], "600 K": [0.03, 0.29, 3.0, 31], "900 K": [0.071, 0.3, 3.0, 30]}}, "undoped_seebeck_coefficient_microvolt_per_K": {"600 K": -425, "900 K": -276}, "undoped_seebeck_coefficient_with_scattering_by_density_of_states_microvolt_per_K": {"600 K": -582, "900 K": -379}, "undoped_seebeck_coefficient_by_axis_microvolt_per_K": {"a": {"600 K": -525, "900 K": -354}, "b": {"600 K": -336, "900 K": -228}, "c": {"600 K": -437, "900 K": -264}}, "undoped_conductivity_over_relaxation_time_1e18_per_ohm_m_s": {"600 K": 0.0044, "900 K": 0.079}, "undoped_conductivity_over_relaxation_time_by_axis_1e18_per_ohm_m_s": {"a": {"600 K": 0.0034, "900 K": 0.062}, "b": {"600 K": 0.0046, "900 K": 0.08}, "c": {"600 K": 0.0052, "900 K": 0.096}}, "undoped_carriers_of_each_sign_per_cm3": {"600 K": 2.3e+16, "900 K": 5.2e+17}, "fermi_level_below_the_valence_band_top_eV": {"300 K": [-0.08, -0.02, 0.06, 0.21], "600 K": [-0.24, -0.12, 0.01, 0.19], "900 K": [-0.41, -0.25, -0.06, 0.16]}, "conductivity_mass_in_electron_masses": {"300 K": [0.83, 0.85, 1.0, 1.3], "600 K": [1.1, 1.1, 1.1, 1.3], "900 K": [1.2, 1.2, 1.2, 1.4]}, "seebeck_mass_in_electron_masses": {"300 K": [1.0, 1.1, 1.3, 2.3], "600 K": [1.6, 1.6, 1.7, 2.3], "900 K": [1.9, 1.9, 2.0, 2.2]}, "highest_power_factor_over_relaxation_time_1e10_W_per_m_K2_s": {"300 K": 9.9, "600 K": 31, "900 K": 51}, "doping_at_that_power_factor_per_cm3": {"300 K": 1e+21, "600 K": 1e+21, "900 K": 1e+21}, "seebeck_coefficient_at_that_power_factor_microvolt_per_K": {"300 K": 66, "600 K": 120, "900 K": 159}, "with_a_coefficient_of_at_least_100_microvolt_per_K": {"highest_power_factor_over_relaxation_time_1e10_W_per_m_K2_s": {"300 K": 8.5}, "doping_at_that_power_factor_per_cm3": {"300 K": 3e+20}, "seebeck_coefficient_at_that_power_factor_microvolt_per_K": {"300 K": 101}}, "gap_of_these_bands_eV": 0.7}, "structure": {"cell": {"a": 11.439, "b": 6.619, "c": 6.339}, "sites": [["Cu", "8b", 0.1693, 0.1645, 0], ["Sn", "4a", 0, 0.3158, 0.4817], ["S", "4a", 0, 0.3175, 0.8789], ["S", "8b", 0.1766, 0.1564, 0.3612]], "relaxed_in": "r²SCAN", "starting_structure": "a calculated one from the Alexandria database"}, "ground_state": {"method": "r²SCAN", "program": "dft", "energy_above_hull_meV_per_atom": 30, "magnetic_order": "none"}, "notes_on_the_results": {"notes": ["The bands are r²SCAN's, corrected by a fit to HSE06's own levels at 50 k-points. Near the edges the fit misses a point that is left out of it by about 8 meV, on average.", "The bands have a gap of 0.70 eV, against a gap of 0.03 eV in r²SCAN with spin–orbit coupling.", "Within 0.3 eV of their top, the valence bands have maxima at Γ (one valley) and at Γ (one valley, 0.07 eV lower). Near the valence band's top the fit misses one of HSE06's own levels by 32 meV, so a valley there may be only the fit's, and the holes' masses and coefficients may be well off.", "If the real crystal has a gap, even HSE06 may leave it too narrow or closed, since the structure was relaxed without one, which can move the bonds that set it.", "The undoped crystal's own electrons and holes change the coefficient by 10 μV/K or more up to 10¹⁹ per cm³ at 900 K, and the second set's often at heavier doping and lower temperature too. Those values hang on the gap, and on giving electrons and holes the same relaxation time.", "The undoped values hang on the gap, and the coefficient above all on the assumption that electrons and holes have the same relaxation time. At 600 K they hold only for a perfect crystal, since a real one's defects can outnumber so few carriers. At 300 K the gap is too wide for the sums to give them.", "The highest power factor is sought among the dopings of 10¹⁷ to 10²¹ per cm³ that give the coefficient the carriers' own sign, and leave the Fermi level within 0.5 eV of the gap. At 300, 600 and 900 K it is still rising at one of those limits. At 300 K its coefficient is under 100 μV/K in size, so the carriers' own conduction of heat would leave a poor thermoelectric.", "The remaining notes are on the crystal's structure and ground state.", "Another structure of this formula, a measured one (COD 7246217) in space group Cc, lies 10 meV per atom below the crystal."]}, "run_times": {"this_property": ["r²SCAN+SOC single point with band energies, 7 runs (12 atoms, 240 k-points): from 17 s (bands at 4 k-points) to 98 s (bands at 102 k-points) on 16 vCPUs, summing to 5.5 min.", "Gaussian-process model of a hybrid's correction to the bands, 4 runs: 1 to 2 s each on 4 vCPUs (AMD EPYC), summing to 6 s.", "HSE06+SOC single point with band energies, 4 runs (12 atoms, 3×3×3 k-mesh, light settings): from 1.8 min (bands at 9 k-points) to 4.2 min (bands at 12 k-points) on 16 vCPUs, summing to 11 min.", "BoltzTraP2, band interpolation and Boltzmann transport (12 atoms, 14 bands, 115 irreducible k-points): 12 s on 4 vCPUs (AMD EPYC).", "BoltzTraP2, band interpolation and search for valleys (12 atoms, 14 bands, 115 irreducible k-points): 8 s on 4 vCPUs (AMD EPYC).", "Together these used 4.5 vCPU-hours."]}}